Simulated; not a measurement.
{"formula": "CaLaAgTe3", "space_group": "P2_1/m", "property": "point defect", "of": {"defect": "V on Ca's site"}, "method": {"name": "HSE06 supercell at one k-point, with the atoms held where r²SCAN+rVV10 left them after a search in PBEsol, and corrected for its size", "program": "VASP 6.6.1, with our DFT code for the band gap and the permittivities, and pydefect 0.10.1 for the correction", "known_error": "Twelve levels of V to Ni in five semiconductors, none an oxide or halide, lay 0.2 eV too near the valence band on average and up to 0.75."}, "notes": ["Charges from +3 to −1 were calculated, in a supercell of 48 atoms whose images lie 11.7 Å apart. There, at one mean-value k-point, away from Γ, VASP relaxed 28 defect structures with PBEsol, and then, with r²SCAN+rVV10, the best at each charge that the defect held. A relaxation stops, often at its first step in the second functional, once it is predicted to gain under 4 meV more in the first or 8 meV in the second, and that gain is counted. One that runs out of steps may have up to 50 meV left. The size correction (after Kumagai and Oba) uses a static permittivity of 12.6 to 17.5 by axis.", "Only the nearest neighbours are listed, so longer bonds may be left out.", "The remaining notes are on the crystal's structure and ground state.", "r²SCAN+rVV10 puts Cu's and Ag's filled d levels too high, so such a compound's gap is typically 0.6 to 1.1 eV too narrow, and can close.", "With spin–orbit coupling a gap in r²SCAN+rVV10 is usually too narrow, so it needn't be nearer the real one than the gap without."], "caution": "Some of these results are doubtful; see the notes after them.", "values": {"host_band_gap_eV": 1.25, "stable_charges": [0], "transition_levels": []}, "structure": {"cell": {"a": 8.944, "b": 4.37, "c": 9.805, "beta": 102.97}, "sites": [["Ag", "2e", 0.0803, 0.25, 0.0794], ["Ca", "2e", 0.6685, 0.25, 0.6651], ["La", "2e", 0.1865, 0.25, 0.7419], ["Te", "2e", 0.0867, 0.25, 0.3697], ["Te", "2e", 0.5815, 0.25, 0.3374], ["Te", "2e", 0.7459, 0.25, 0.9963]], "relaxed_in": "r²SCAN+rVV10", "starting_structure": "a calculated one from the Alexandria database"}, "ground_state": {"method": "r²SCAN+rVV10", "program": "our DFT code", "energy_above_hull_meV_per_atom": 21, "magnetic_order": "none"}, "notes_on_the_results": {"notes": ["VASP then ran HSE06 on five of the defect's structures and on the perfect cell, with the atoms held. Those are the states that were stable in r²SCAN or might become so, with any other spin that lay lowest in PBEsol but that neither of the two could hold, and the hybrid hasn't tested any other charge. The valence-band top is the perfect cell's highest level, moved by r²SCAN's step from its k-point to the true top, and the gap of 1.3 eV is HSE06's by our DFT code. These values leave out spin–orbit coupling, which narrows the ground state's gap by 0.20 eV.", "The defect is neutral at every Fermi level, with no level found in the gap. No positive state was found to be stable in the gap (though the crossing (+1/0) lies only 0.04 eV inside the valence band). No negative state was found to be stable in the gap.", "Counting from the valence-band top, the study from r²SCAN+rVV10's energies, in the same gap, has (+1/0) at 0.17 eV.", "At a charge of 0, with three unpaired electrons and 96% of the atoms' spin on one V, it has 6 Te at 2.90 to 3.06 Å and 2 Ag at 3.71 Å, where Ca had 6 Te at 3.12 to 3.17 Å and 2 Ag at 3.68 Å.", "In HSE06 some of the charge is in a band at a charge of +3, +2 and −1, so those are left out.", "Where V has a partly filled d or f shell, its levels are less sure, since its structures and spins come from semilocal functionals, and a hybrid too can misplace such a shell. Much of the conduction-band bottom lies on La, whose 4f levels r²SCAN+rVV10 misplaces, so the defect's levels are less sure than usual."]}, "run_times": {"this_property": ["Our DFT code, r²SCAN single point, 2 runs (12 atoms): 14 s (24 k-points) and 23 s (100 k-points) on 4 vCPUs (AMD EPYC).", "Our DFT code, r²SCAN single point with band energies, 2 runs (12 atoms, 72 k-points): 11 s (bands at 33 k-points) and 19 s (bands at 124 k-points) on 16 vCPUs (AMD EPYC).", "Our DFT code, r²SCAN single point with band energies, 2 runs (12 atoms): 15 s (48 k-points, bands at 4 k-points) and 20 s (72 k-points, bands at 22 k-points) on 4 vCPUs.", "Our DFT code, HSE06 single point with band energies (12 atoms, 48 k-points, bands at 3 k-points): 2.3 min on 32 vCPUs (Intel Xeon).", "Our DFT code, HSE06 single point (12 atoms, 48 k-points): 97 s on 32 vCPUs (Intel Xeon).", "Our DFT code, r²SCAN DFPT Γ-point phonons, permittivity and Born charges with their ground state (12 atoms, 72 k-points, further k-points of its own for the field's response): 1.9 min on 16 vCPUs (AMD EPYC).", "pydefect, finite-size charge corrections, 34 runs: 2 to 3 s each on 4 vCPUs, summing to 77 s.", "Its runs, timed or not, include those on the perfect crystal, and the semilocal search for the defect's structures."]}}